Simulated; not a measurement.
{"formula": "La4TiN5", "space_group": "I4", "property": "plasma frequency and Fermi velocity", "method": {"name": "r²SCAN", "program": "The DFT code and BoltzTraP2 26.3.1", "known_error": "In our tests on 28 metals, its plasma frequencies missed the measured ones by 13% in the median and were mostly too high, most of all in the magnets Fe and FeSn, at 1.7 and 2.6 times the measured."}, "notes": ["BoltzTraP2 interpolated the bands from 168 irreducible k-points. The sums over the Fermi surface are at 300 K, without spin–orbit coupling. The plasma frequency is Drude's, unscreened. All electrons are taken to have one mean free path λ, which isn't calculated. Correlations that make electrons heavier are left out."], "values": {"plasma_frequency_eV": 2.63, "rms_fermi_velocity_1e5_m_per_s": 4.49, "resistivity_times_mean_free_path_1e-16_ohm_m2": 32.6, "lowest_plasma_frequency_eV": 2.42, "highest_plasma_frequency_eV": 3.02, "resistivity_times_mean_free_path_along_best_axis_1e-16_ohm_m2": 24.4, "resistivity_times_mean_free_path_along_worst_axis_1e-16_ohm_m2": 39.1}, "structure": {"cell": {"a": 7.928, "c": 5.337}, "sites": [["La", "8c", 0.1098, 0.3004, 0], ["Ti", "2a", 0, 0, 0.4432], ["N", "2a", 0, 0, 0.098], ["N", "8c", 0.0879, 0.2634, 0.4995]], "relaxed_in": "r²SCAN", "starting_structure": "a calculated one from the Alexandria database"}, "ground_state": {"method": "r²SCAN", "program": "dft", "energy_above_hull_meV_per_atom": 102, "magnetic_order": "none"}, "notes_on_the_results": {"notes": ["The plasma frequency is 2.42 eV in the ab plane and 3.02 along c, with a root mean square of 2.63. On their own k-mesh, these sums have 0.22 states per eV and atom at the Fermi level.", "The resistivity times λ is 39.1 × 10⁻¹⁶ Ω m² in the ab plane and 24.4 along c, with a harmonic mean of 32.6."]}, "run_times": {"this_property": ["r²SCAN single point with band energies (10 atoms, 256 k-points, bands at 75 k-points): 59 s on 4 vCPUs (Intel Xeon).", "r²SCAN single point with band energies, 2 runs (10 atoms, 256 k-points): 16 s (bands at 168 k-points) and 31 s (bands at 320 k-points) on 16 vCPUs.", "BoltzTraP2, band interpolation and Boltzmann transport, 2 runs (10 atoms, 3 bands): 3 s (75 irreducible k-points) and 3 s (168 irreducible k-points) on 4 vCPUs (Intel Xeon).", "Together these used 17 vCPU-minutes."]}}